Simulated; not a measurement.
{"formula": "Cu6OF11", "space_group": "P1", "property": "refractive index and optical absorption", "method": {"name": "r²SCAN by independent particles, moved to HSE06's gap, without excitons, local fields, phonons or spin–orbit coupling", "program": "dft", "known_error": "We have no test on magnets, and in our tests on 54 other crystals with direct gaps over 1.2 eV, it missed the refractive index measured below the gap by 3% on average."}, "notes": ["HSE06 can hold up moments and open a false gap in a compound of more than divalent copper that is really a metal.", "The onsets share the error of HSE06's gap. In our tests on nine magnetic oxides of copper, HSE06's gap was always wider than the measured one, by 1.4 eV on average.", "Coordinates of k are in the reciprocal axes of the conventional cell.", "The remaining notes are on the crystal's structure and ground state.", "r²SCAN can choose the wrong magnetic order, or give one to a crystal that really has none."], "caution": "Some of these results are doubtful; see the notes after them.", "structure": {"cell": {"a": 5.613, "b": 5.909, "c": 7.024, "alpha": 74.38, "beta": 72.2, "gamma": 66.95}, "sites": [["Cu", "1a", 0, 0, 0], ["Cu", "1a", 0.0078, 0.0143, 0.4876], ["Cu", "1a", 0.3151, 0.3839, 0.1505], ["Cu", "1a", 0.3309, 0.3501, 0.6534], ["Cu", "1a", 0.6752, 0.6735, 0.8266], ["Cu", "1a", 0.6922, 0.685, 0.3167], ["O", "1a", 0.0283, 0.6718, 0.1655], ["F", "1a", 0.0814, 0.1108, 0.1975], ["F", "1a", 0.2407, 0.2817, 0.4403], ["F", "1a", 0.3267, 0.7383, 0.4722], ["F", "1a", 0.3576, 0.9561, 0.8422], ["F", "1a", 0.4062, 0.4445, 0.8596], ["F", "1a", 0.5976, 0.5962, 0.1123], ["F", "1a", 0.631, 0.096, 0.135], ["F", "1a", 0.692, 0.295, 0.5039], ["F", "1a", 0.7617, 0.7626, 0.5412], ["F", "1a", 0.9238, 0.9267, 0.7806], ["F", "1a", 0.9769, 0.3708, 0.8176]], "relaxed_in": "r²SCAN", "starting_structure": "a calculated one from the Materials Project"}, "values": {"refractive_index_at_long_wavelengths": 2.0, "electronic_permittivity": 3.99, "refractive_index_at_589_nm": 2.45, "refractive_index_at_589_nm_by_polarisation": {"at 39° from c": 2.15, "at 51° from c": 2.46, "at 52° from b": 2.73}, "birefringence_at_long_wavelengths": 0.273, "birefringence_at_589_nm": 0.578, "abbe_number": null, "onset_of_direct_absorption_at_1_per_μm_eV": 2.19, "onset_above_band_gap_eV": 0.13, "onset_of_direct_absorption_at_10_per_μm_eV": 2.37, "direct_absorption_at_589_nm_per_μm": 0, "efficiency_of_an_ideal_solar_cell_0.5_μm_thick_by_direct_absorption_percent": 17.5}, "ground_state": {"method": "r²SCAN", "program": "dft", "energy_above_hull_meV_per_atom": 38, "magnetic_order": "ferrimagnetic", "kind_of_order_is_decided_in_this_method": false}, "notes_on_the_results": {"notes": ["Every transition is moved up by 1.67 eV, which makes the least direct gap 2.19 eV, as in HSE06. The band gap in HSE06 is 2.06 eV, and without phonons nothing is absorbed between the two. The calculated cell is nearly 3 copies of a smaller one, whose bands it folds together, so the least direct gap here may be an indirect gap of that smaller cell.", "The transition across r²SCAN's least direct gap, at a point near k = (0.49, 0.08, 0.25) in this cell's folded zone, is weak: its Kane energy 2|p|²/m is 0.02 eV, as a mean over polarisations. No transition at that point up to 3.0 eV higher has a mean Kane energy of 1 eV.", "The polarisations' onsets lie close together: their spread, from where one reaches 1 per μm to where all do, is 0.02 eV.", "Up to 9 eV, the mean ε₂, smoothed by 0.1 eV, has peaks of 3.7 at 2.5 eV, 3.6 at 3.2 eV, 3.1 at 4.2 eV and 1.3 at 7.7 eV.", "The mean index doesn't rise from 656 nm to 486, where it is 2.26 and 2.14, so it has no Abbe number.", "Sunlight (AM1.5G) offers 13.3 mA/cm² above the band gap of 2.06 eV, of which a film 500 nm thick on a mirror, with no reflection at its front, absorbs 10.8 by direct transitions. With only the radiative loss of a perfect absorber with that gap, a film's efficiency would be 17.5%. That is as uncertain as the absorption near the edge.", "The shift exceeds the gap that it corrects, so the strength of the absorption near the edge is uncertain. Where that absorption is strong, the index is uncertain too, even at long wavelengths. In a magnet one shift for all transitions is crude, and those within an ion's own shell, which colour many such crystals, are missing.", "The remaining notes are on the crystal's structure and ground state.", "The magnetic order is undecided, since the lowest states are too close to rank with confidence.", "Without a U, the gap in r²SCAN of a compound with moments on an open d shell can be several times too narrow."]}, "run_times": {"this_property": ["HSE06 single point with band energies (18 atoms, 48 k-points, bands at 7 k-points, spin-polarised): 1.8 min on 16 vCPUs (Intel Xeon).", "r²SCAN single point with independent-particle optics (18 atoms, 224 k-points, 112-point k-mesh for the optics, 147 bands, k·p interpolation between the k-points, spin-polarised): 3.0 min on 16 vCPUs (Intel Xeon).", "r²SCAN single point with independent-particle optics (18 atoms, 224 k-points, 1 k-point for the optics, 23 empty bands, spin-polarised): 2.9 min on 16 vCPUs (Intel Xeon).", "Together these used 2.0 vCPU-hours."]}}